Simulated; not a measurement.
{"formula": "Ca2Cu3ZnGe4", "space_group": "P-4m2", "property": "relaxed structure and formation energy", "method": {"name": "r²SCAN", "program": "dft", "known_error": "On alloys and other crystals with few anions or none in our tests, it missed measured formation enthalpies by 0.05 eV per atom and volumes by 1.5% on average. Its competing phases and elements may have used any of our builds. Put on one zero, their energies agreed within 0.13 meV per atom in nine of ten, but about one magnetic run in fifty ended in another state."}, "notes": ["A learned potential took the relaxation's first steps, and DFT finished it. No distortion of lower symmetry was looked for, except any that an order of spins or orbitals brings, so the crystal may be unstable against one.", "The hull is built from a list of measured and predicted phases of these elements, in the same method. Most of those were relaxed by a learned potential and then loosely by DFT, which in a few left the potential's cell as it was.", "In our tests the cohesive energies of 22 transition metals missed by 0.4 eV per atom on average, and a compound carries its elements' errors in proportion.", "The states at the Fermi level are averaged over about 0.1 eV.", "A label such as Cu1 counts that element's sites, in the structure's order.", "The formation energy is relative to fcc Ca, fcc Cu, hcp Zn and diamond Ge.", "Our list of phases has no other structure of this formula, so none was compared."], "values": {"formation_energy_eV_per_atom": -0.386, "energy_above_hull_meV_per_atom": 31, "cohesive_energy_eV_per_atom": 3.67, "band_gap_eV": 0.0, "states_at_fermi_level_per_eV_per_atom": 0.32, "unenhanced_sommerfeld_coefficient_mJ_per_K2_per_mol_of_atoms": 0.76, "density_g_per_cm3": 5.92, "volume_Å3_per_atom": 17.57, "magnetic_order": "none", "dimensions_of_bonding": 3, "is_polar": false, "nearest_neighbours_Å": {"Cu–Ge": 2.39, "Zn–Ge": 2.51, "Ca–Ge": 3.12}, "neighbours": {"Ca": "8 Ge (4 at 3.12 and 4 at 3.33 Å), 6 Cu (4 at 3.15 and 2 at 3.31 Å) and 2 Zn at 3.31 Å", "Cu1": "4 Ge at 2.51 Å, 4 Zn at 2.90 Å and 4 Ca at 3.31 Å", "Cu2": "5 Ge (1 at 2.39 and 4 at 2.48 Å) and 4 Ca at 3.15 Å", "Zn": "4 Ge at 2.51 Å, 4 Cu at 2.90 Å and 4 Ca at 3.31 Å", "Ge1 and Ge2": "4 Cu at 2.48 Å, 4 Ge at 2.90 Å and 4 Ca at 3.33 Å [distorted cuboctahedron]", "Ge3": "3 Cu (1 at 2.39 and 2 at 2.51 Å), 2 Zn at 2.51 Å and 4 Ca at 3.12 Å"}, "lowest_mixture_of_other_formulas": [{"formula": "CaCu2Ge2", "space_group": "I4/mmm", "share_of_atoms": 0.5, "formation_energy_eV_per_atom": -0.414, "structure_is_from": "the Materials Project"}, {"formula": "CaCuZnGe2", "space_group": "I-4m2", "share_of_atoms": 0.5, "formation_energy_eV_per_atom": -0.419, "structure_is_from": "Alexandria"}], "energy_above_that_mixture_meV_per_atom": 31}, "structure": {"cell": {"a": 4.099, "c": 10.455}, "sites": [["Ca", "2g", 0, 0.5, 0.2486], ["Cu", "1a", 0, 0, 0], ["Cu", "2g", 0, 0.5, 0.6335], ["Zn", "1b", 0.5, 0.5, 0], ["Ge", "1c", 0.5, 0.5, 0.5], ["Ge", "1d", 0, 0, 0.5], ["Ge", "2g", 0, 0.5, 0.8617]], "relaxed_in": "r²SCAN", "before_relaxation": {"source": "a calculated one from the Alexandria database", "space_group": "P-4m2", "cell": {"a": 4.158, "c": 10.507}, "sites": [["Ca", "2g", 0, 0.5, 0.2491], ["Cu", "1a", 0, 0, 0], ["Cu", "2g", 0, 0.5, 0.6332], ["Zn", "1b", 0.5, 0.5, 0], ["Ge", "1c", 0.5, 0.5, 0.5], ["Ge", "1d", 0, 0, 0.5], ["Ge", "2g", 0, 0.5, 0.8615]]}}, "notes_on_the_results": {"notes": ["No lower state came from starting with parallel spins."]}, "run_times": {"relaxation_and_ground_state": ["The learned potential PET-MAD, first guess at the structure, which DFT may not use (10 atoms): 9 s on 4 vCPUs (AMD EPYC).", "r²SCAN single point, 5 runs (10 atoms): from 13 s (196 k-points, light settings) to 29 s (486 k-points) on 4 vCPUs (AMD EPYC), summing to 1.7 min.", "r²SCAN relaxation, 2 runs (10 atoms, 5 steps): 11 s (256 k-points) and 18 s (486 k-points) on 16 vCPUs (AMD EPYC).", "r²SCAN single point with band energies (10 atoms, 256 k-points, bands at 126 k-points): 15 s on 16 vCPUs (AMD EPYC).", "Together these used 19 vCPU-minutes."]}}